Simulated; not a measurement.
{"formula": "Ti2AsTe6", "space_group": "C2/m", "property": "one free layer's structure and bands, and the energy to peel it off the crystal", "method": {"name": "r²SCAN+rVV10", "program": "dft", "known_error": "In our tests its exfoliation energies lay within the wide scatter of measurements for three crystals and 35% under the one measurement for a fourth, and of gapless layers only graphene has been compared, whose work function it put 0.3 eV too low."}, "notes": ["The layer's values leave out spin–orbit coupling.", "The shortest contact between the crystal's layers is Te–Te.", "The layer was relaxed with about 14 Å of vacuum between its images, keeping its symmetry, and wasn't tested for distortions or unstable vibrations. Its cell is converged to about 0.3% by its stress, with any steps made between relaxations in fixed cells.", "The space group and the ground state are the bulk crystal's, as are the sizes of the errors in the later notes, though their warnings about the method hold for the layer too."], "caution": "Some of these results are doubtful; see the notes after them.", "structure": {"free_layer": {"layer_group_in_its_standard_setting": "c2/m11", "cell": {"a": 3.759, "b": 10.388, "gamma": 100.42}, "columns": ["element", "x", "y", "height_Å"], "atoms": [["Ti", 0.6718, 0.3435, -0.054], ["Ti", 0.3282, 0.6565, 0.054], ["As", 0.0, 0.0, 0.0], ["Te", 0.2256, 0.4513, -1.77], ["Te", 0.5635, 0.1271, -1.669], ["Te", 0.8855, 0.771, -1.6], ["Te", 0.1145, 0.229, 1.6], ["Te", 0.4365, 0.8729, 1.669], ["Te", 0.7743, 0.5487, 1.77]], "relaxed_in": "r²SCAN+rVV10"}, "bulk_crystal": {"cell": {"a": 17.802, "b": 3.765, "c": 7.989, "beta": 105.05}, "sites": [["Ti", "4i", 0.329, 0, 0.6505], ["As", "2a", 0, 0, 0], ["Te", "4i", 0.1657, 0, 0.094], ["Te", "4i", 0.1695, 0, 0.6029], ["Te", "4i", 0.4894, 0, 0.7283]], "relaxed_in": "r²SCAN+rVV10", "starting_structure": "a calculated one from the Alexandria database"}}, "values": {"exfoliation_energy_meV_per_Å2": 20.0, "exfoliation_energy_meV_per_atom": 86, "exfoliation_energy_from_a_better_stacking_meV_per_Å2": 22.5, "layer_band_gap_eV": 0.0, "layer_states_at_fermi_level_per_eV_per_atom": 0.29, "layer_work_function_eV": 5.23, "layer_magnetic_order": "none", "layer_thickness_between_outermost_nuclei_Å": 3.54, "layer_strain_when_freed_percent": {"least": -0.8, "greatest": -0.2}, "layer_spacing_in_the_crystal_Å": 6.67, "shortest_contact_between_layers_Å": 3.76}, "ground_state": {"method": "r²SCAN+rVV10", "program": "dft", "energy_above_hull_meV_per_atom": 47, "magnetic_order": "none"}, "notes_on_the_results": {"notes": ["By an estimate from runs of rigid layers, the crystal would gain 2.5 meV/Å² by sliding its layers to another stacking."]}, "run_times": {"this_property": ["r²SCAN+rVV10 single point, 14 runs (9 atoms): from 14 s (90 k-points, cell with vacuum) to 48 s (900 k-points) on 16 vCPUs, summing to 8.1 min.", "r²SCAN+rVV10 relaxation in a fixed cell, 4 runs (9 atoms, 90 k-points, cell with vacuum): from 20 s (4 steps) to 24 s (5 steps) on 16 vCPUs (AMD EPYC), summing to 87 s.", "r²SCAN+rVV10 single point with band energies (9 atoms, 90 k-points, bands at 96 k-points, cell with vacuum): 27 s on 16 vCPUs (AMD EPYC).", "Together these used 2.7 vCPU-hours."]}}